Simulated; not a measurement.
{"fragment": "HF", "formula": "HF", "covered_by": "F*, 30 in the cell, or 19.6 a nm²", "face": "TaSi₂(10-12)", "about": "Part of a network of reactions for the thermal atomic layer deposition of TaSi2 on itself. The slab was cut from the crystal at rev-vdW-DF2's lattice (a = 4.800, c = 6.586 Å), and is 7.6 Å thick, with its lowest 52% of atoms held and Si outermost. In rev-vdW-DF2 it had the lowest surface energy of 24 endings of 6 low-index faces that aren't polar, each in its smallest cell, at chemical potentials midway between those of the film's equilibria with its two neighbouring solids. In rev-vdW-DF2's tests of this slab with Cl, CO and an adatom, a finer k-mesh than the energies' moved an energy of adsorption by up to 0.009 eV (0.6%), a wider cell (where the site was the same) by 0.01 eV (0.7%), and more held layers by 0.06 eV (3.8%), where the percentages are of those energies' mean size.", "method": "Plane-wave PAW DFT in our DFT code. rev-vdW-DF2 made the structures and vibrations, from starts that learned potentials proposed, and r²SCAN+rVV10, optB88-vdW and RPBE are single points on those structures. optB88-vdW is close kin to rev-vdW-DF2, so their agreement shows little. RPBE has no dispersion, so it binds large fragments too weakly, to the slab and to each other. A star marks what is adsorbed. Energies are electronic, with no zero-point energy unless they say so. PET-MAD ran with D3 dispersion. The slab is Ta27Si60, with its lowest 45 atoms held, in a cell of 1.53 nm² by 25 Å, with a dipole correction. Its k-mesh is 2×2 shifted for structures and 3×3 shifted for energies, which are extrapolated from a Gaussian smearing of 0.2 eV. Each energy had a search for lower electronic states. rev-vdW-DF2's also tested for a magnet, and the other methods have spin only where it found one. In a bond or a structure the slab's atoms are marked (s) and the layer's (l), and z is from the slab's highest atom under the layer alone. Atoms count as bonded within 1.22 times the sum of their covalent radii plus 0.1 Å, and hollows of different stacking aren't told apart. Wavenumbers are with the slab held still, so by the reduced mass the stretch of a bond to one of its atoms is too low, by up to about half where that atom is much the lighter. The layer is held still too, so the stretch of a heavy atom's bond to one of its light atoms can be several times too low. The layer's copies are spectators, and whatever the equation names is added to them. Every structure has that same count, which stay whole on the slab but are arranged anew, and its energy is taken against the layer alone, as its own search arranged it, which needn't be the lowest way. What is added can squeeze the spectators into the rest of a small cell, which can cost more than on a wide face at this coverage. Only a metal atom that is added, bare or in a complex, may bond to spectators, and not if one of its ligands is their like. Any other bond to one counts as another species, and so as another step. Whether such a layer would form, or last at a process's temperature, isn't tested here.", "the_layer_alone_in_rev-vdW-DF2": {"copies_by_their_bonds": {"F to 1 Si": 17, "F to 1 Si and 1 Ta": 13}, "it_rebuilds_the_face": "It moves atoms of the slab by up to about 1.5 Å."}, "known_errors": ["Against 9 binding energies of H, O and small molecules on Ru, Rh and Ir, derived from measurements, the mean absolute error was 0.33 eV (29% of the mean size) in rev-vdW-DF2, 0.49 (43%) in r²SCAN+rVV10, 0.33 (29%) in optB88-vdW and 0.29 (25%) in RPBE. In rev-vdW-DF2, all of them were too strong. RPBE's error is mostly that of NH₃ and two alkanes, which it binds too weakly or not at all. In rev-vdW-DF2, 7 differences between them of over 0.2 eV (0.61 on average) were 25% off, and 100% had the right sign. So rev-vdW-DF2 missed our pass mark (0.2 eV and 25%, with differences under 50% off and 85% right in sign). Trends between faces are barely tested. No measured case had a halogen, a precursor or a large ligand, or was on Mo or a compound.", "That check is of clean faces. Among spectators only two values were checked, water's binding among O on Ru and CO's barrier to burning among O on Rh (with 0.44 of a layer, against the measured 0.5), and the mean absolute error was 0.18 eV (20% of the mean size) in rev-vdW-DF2, 0.33 (37%) in r²SCAN+rVV10, 0.18 (21%) in optB88-vdW and 0.27 (30%) in RPBE. These are too few for a pass.", "A lower arrangement may exist. A fragment that is no step's reactant has seldom had such a start.", "Of 161 random states and tops on covered faces, a search twice as long from another seed found one lower by over 0.1 eV for 29 (18%), by 1.12 eV at most, and only a higher one for 25. It found one for 1 of the 2 that had none.", "In 14 random cases with no spin in the narrower cells, VASP's r²SCAN+rVV10 gave the saddles' heights over their two ends within 0.008 eV of this program's on average (1.0% of their mean size), and 0.04 eV at worst."], "search": "The learned potential PET-MAD relaxed 118 starts, and then 160 changes to the lowest. Some were set aside, as one of the slab's atoms left its site (53 starts); it bonded to a spectator (8 starts); a spectator rose out of contact with the slab (5 starts); it broke up (2 starts). Another learned potential relaxed the lowest again. DFT relaxed 3 of the proposed structures.", "reaction": "HF(g) → HF*", "its_energy_eV": {"covered": {"rev-vdW-DF2": -0.59, "r²SCAN+rVV10": -0.77, "optB88-vdW": -0.63, "RPBE": -0.07, "range": "0.70 eV, 136% of their mean size (0.18 eV without RPBE)", "signs": "agree"}, "clean": {"rev-vdW-DF2": -0.22, "r²SCAN+rVV10": -0.23, "optB88-vdW": -0.24, "RPBE": -0.07}}, "rise_from_the_clean_face_eV": {"rev-vdW-DF2": -0.37, "r²SCAN+rVV10": -0.54, "optB88-vdW": -0.38, "RPBE": 0.0, "range": "0.54 eV, 167% of their mean size (0.17 eV without RPBE)", "signs": "too near zero to tell"}, "in_rev-vdW-DF2": {"bonded": "F to 1 Si", "bonded_on_the_clean_face": "no bond to the slab", "bonds_to_the_slab_Å": {"F1–Si(s)": [1.96]}, "own_bonds_Å": {"F1–H2": 0.98}, "bader_charge_e": 0.0, "bader_charges_e": {"F1": -0.75, "H2": 0.75}, "work_function_eV": {"the_layer_alone": 6.47, "with_it": 6.31}, "wavenumbers_cm-1": "197 246 318 638 948 3118", "to_the_nearest_spectators_Å": ["H2–F(l) 1.52", "F1–F(l) 2.47", "F1–F(l) 2.49"], "structure_Å": "F1 0.00 0.00 1.10; H2 -0.88 0.42 1.15; Si(s) -0.23 -1.73 0.22; F(l) -2.35 0.77 0.99; F(l) -1.02 -0.79 -1.01; F(l) 0.73 -2.37 1.32"}, "notes": ["HF* is bound differently on the clean face (no bond to the slab), so the two faces' values are of unlike states."], "notes_on_the_results": {"doubts": ["HF*, with the layer, moves an atom of the slab by about 2.01 Å, so it doesn't simply lie on the face as that was cut."]}, "run_times": ["a search for a fragment's layers with the learned potential PET-MAD (123 atoms): 4,101 s on 16 vCPUs (AMD EPYC).", "anneals by molecular dynamics, and relaxations with a learned potential, and not DFT (117 atoms): 103 s on one shared H100.", "relaxations with a learned potential, and not DFT, 2 runs (117 to 119 atoms): 1 to 5 s each on one shared H100.", "rev-vdW-DF2 relaxation of a slab in our DFT code, 8 runs (117 to 119 atoms): 103 to 602 s each on 16 vCPUs (AMD EPYC, Intel Xeon).", "rev-vdW-DF2 single point on a slab in our DFT code, with a search for lower electronic states, 6 runs (117 to 119 atoms): 29 to 1,069 s each on 16 vCPUs (AMD EPYC, Intel Xeon).", "a search for a fragment's poses with the learned potential PET-MAD (89 atoms): 133 s on 16 vCPUs (AMD EPYC).", "a search for a fragment's poses among spectators with the learned potential PET-MAD (119 atoms): 1,836 s on 16 vCPUs (AMD EPYC).", "r²SCAN+rVV10 single point on a slab in our DFT code, with a search for lower electronic states, 3 runs (117 to 119 atoms): 191 to 689 s each on 16 vCPUs (AMD EPYC, Intel Xeon).", "optB88-vdW single point on a slab in our DFT code, with a search for lower electronic states, 3 runs (117 to 119 atoms): 70 to 223 s each on 16 vCPUs (AMD EPYC, Intel Xeon).", "RPBE single point on a slab in our DFT code, with a search for lower electronic states, 3 runs (117 to 119 atoms): 70 to 183 s each on 16 vCPUs (AMD EPYC, Intel Xeon).", "rev-vdW-DF2 force constants of an adsorbate by finite differences in our DFT code (119 atoms): 257 s on 16 vCPUs (AMD EPYC)."]}